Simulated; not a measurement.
{"formula": "Sr2Rh2CuGe3", "space_group": "Amm2", "property": "relaxed structure and formation energy", "method": {"name": "r²SCAN", "program": "dft", "known_error": "On alloys and other crystals with few anions or none in our tests, it missed measured formation enthalpies by 0.05 eV per atom and volumes by 1.5% on average. Its competing phases and elements may have used any of our builds. Put on one zero, their energies agreed within 0.13 meV per atom in nine of ten, but about one magnetic run in fifty ended in another state."}, "notes": ["A learned potential took the relaxation's first steps, and DFT finished it. No distortion of lower symmetry was looked for, except any that an order of spins or orbitals brings, so the crystal may be unstable against one.", "The hull is built from a list of measured and predicted phases of these elements, in the same method. Most of those were relaxed by a learned potential and then loosely by DFT, which in a few left the potential's cell as it was.", "In our tests the cohesive energies of 22 transition metals missed by 0.4 eV per atom on average, and a compound carries its elements' errors in proportion.", "The states at the Fermi level are averaged over about 0.1 eV.", "A label such as Sr1 counts that element's sites, in the structure's order.", "The formation energy is relative to fcc Sr (ferromagnetic in r²SCAN, unlike the real metal; the moments lower that metal by about 8 meV per Sr atom), fcc Rh, fcc Cu and diamond Ge.", "Our list of phases has no other structure of this formula, so none was compared."], "structure": {"cell": {"a": 4.241, "b": 4.322, "c": 17.488}, "sites": [["Sr", "2a", 0, 0, 0], ["Sr", "2b", 0.5, 0, 0.206], ["Rh", "2a", 0, 0, 0.3513], ["Rh", "2b", 0.5, 0, 0.8528], ["Cu", "2a", 0, 0, 0.637], ["Ge", "2a", 0, 0, 0.7794], ["Ge", "2b", 0.5, 0, 0.4236], ["Ge", "2b", 0.5, 0, 0.5731]], "relaxed_in": "r²SCAN", "before_relaxation": {"source": "a calculated one, made by putting other elements into a structure from the Materials Project or the Crystallography Open Database and relaxing it with the learned potential PET-OMat", "space_group": "Amm2", "cell": {"a": 4.272, "b": 4.314, "c": 17.882}, "sites": [["Sr", "2a", 0, 0, 0], ["Sr", "2b", 0.5, 0, 0.2059], ["Rh", "2a", 0, 0, 0.3518], ["Rh", "2b", 0.5, 0, 0.8525], ["Cu", "2a", 0, 0, 0.6369], ["Ge", "2a", 0, 0, 0.7797], ["Ge", "2b", 0.5, 0, 0.423], ["Ge", "2b", 0.5, 0, 0.5714]]}}, "values": {"formation_energy_eV_per_atom": -0.684, "energy_above_hull_meV_per_atom": 27, "cohesive_energy_eV_per_atom": 4.43, "band_gap_eV": 0.0, "states_at_fermi_level_per_eV_per_atom": 0.5, "unenhanced_sommerfeld_coefficient_mJ_per_K2_per_mol_of_atoms": 1.18, "density_g_per_cm3": 6.86, "volume_Å3_per_atom": 20.03, "magnetic_order": "none", "dimensions_of_bonding": 3, "is_polar": true, "nearest_neighbours_Å": {"Cu–Ge": 2.4, "Rh–Ge": 2.47, "Sr–Ge": 3.17, "Sr–Cu": 3.23}, "neighbours": {"Sr1": "2 Cu at 3.23 Å, 8 Ge (4 at 3.29 and 4 at 3.31 Å) and 4 Rh (2 at 3.34 and 2 at 3.38 Å) [1 more Ge at 3.86 Å]", "Sr2": "6 Ge (2 at 3.17 and 4 at 3.29 Å), 4 Cu at 3.26 Å and 4 Rh (2 at 3.31 and 2 at 3.35 Å) [1 more Ge at 3.80 Å]", "Rh1 and Rh2": "4 Ge at 2.47 to 2.50 Å, 4 Rh at 3.03 Å and 4 Sr at 3.31 to 3.38 Å", "Cu": "3 Ge (2 at 2.40 and 1 at 2.49 Å) and 6 Sr (2 at 3.23 and 4 at 3.26 Å)", "Ge1": "4 Rh (2 at 2.48 and 2 at 2.50 Å), 1 Cu at 2.49 Å and 4 Sr at 3.29 Å [1 more Sr at 3.86 Å]", "Ge2": "4 Rh (2 at 2.47 and 2 at 2.49 Å), 1 Ge at 2.61 Å and 4 Sr at 3.31 Å [1 more Sr at 3.80 Å]", "Ge3": "2 Cu at 2.40 Å, 1 Ge at 2.61 Å and 6 Sr (2 at 3.17 and 4 at 3.29 Å)"}, "lowest_mixture_of_other_formulas": [{"formula": "SrRh2Ge2", "space_group": "I4/mmm", "share_of_atoms": 0.625, "formation_energy_eV_per_atom": -0.85, "structure_is_from": "the Materials Project"}, {"formula": "SrGe", "space_group": "Cmcm", "share_of_atoms": 0.25, "formation_energy_eV_per_atom": -0.721, "structure_is_from": "the Materials Project"}, {"formula": "Cu", "share_of_atoms": 0.125}], "energy_above_that_mixture_meV_per_atom": 27}, "notes_on_the_results": {"notes": ["No lower state came from starting with parallel or opposed spins."]}, "run_times": {"relaxation_and_ground_state": ["The learned potential PET-MAD, first guess at the structure, which DFT may not use (8 atoms): 8 s on 4 vCPUs (AMD EPYC).", "r²SCAN single point, 9 runs (8 atoms): from 14 s (196 k-points, light settings) to 38 s (512 k-points) on 4 vCPUs (AMD EPYC), summing to 3.6 min.", "r²SCAN single point, 4 runs (16 atoms, spin-polarised, light settings): from 13 s (100 k-points) to 29 s (98 k-points) on 16 vCPUs (AMD EPYC), summing to 85 s.", "r²SCAN relaxation (8 atoms, 280 k-points, 5 steps): 11 s on 16 vCPUs (AMD EPYC).", "r²SCAN single point with band energies (8 atoms, 270 k-points, bands at 238 k-points): 14 s on 16 vCPUs (AMD EPYC).", "Together these used 44 vCPU-minutes."]}}